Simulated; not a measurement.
{"formula": "SrCa3Hf4O12", "space_group": "Pm", "property": "point defect", "of": {"defect": "Sr on Ca's site", "site": ["Ca", "1b", 0.4986, 0.5, 0.415]}, "method": {"name": "HSE06 supercell at one k-point, with the atoms held where r²SCAN left them after a search in PBEsol, and corrected for its size", "program": "VASP 6.6.1, with our DFT code for the band gap and the permittivities, and pydefect 0.10.1 for the correction"}, "notes": ["An electron that might trap itself beside it wasn't sought.", "The remaining notes are on the crystal's structure and ground state.", "The gap in r²SCAN is typically 20 to 30% too narrow, by our tests."], "caution": "Some of these results are doubtful; see the notes after them.", "structure": {"cell": {"a": 5.61, "b": 8.022, "c": 5.752, "beta": 89.91}, "sites": [["Sr", "1a", -0.0015, 0, -0.0039], ["Ca", "1a", 0.4754, 0, 0.5063], ["Ca", "1b", 0.4986, 0.5, 0.415], ["Ca", "1b", 0.9782, 0.5, 0.9064], ["Hf", "2c", 0.4884, 0.2531, 0.9591], ["Hf", "2c", 0.9896, 0.2522, 0.4565], ["O", "1a", 0.5664, 0, 0.9201], ["O", "1a", 0.8894, 0, 0.4405], ["O", "1b", 0.0891, 0.5, 0.4894], ["O", "1b", 0.3858, 0.5, 1.0015], ["O", "2c", 0.1965, 0.2093, 0.7491], ["O", "2c", 0.2914, 0.1982, 0.2582], ["O", "2c", 0.6947, 0.3063, 0.6648], ["O", "2c", 0.7904, 0.3024, 0.1591]], "relaxed_in": "r²SCAN", "starting_structure": "a calculated one from the Materials Project"}, "values": {"stable_charges": null, "transition_levels": null}, "ground_state": {"method": "r²SCAN", "program": "our DFT code", "energy_above_hull_meV_per_atom": 8, "magnetic_order": "none"}, "notes_on_the_results": {"notes": ["Charges from +2 to −2 were calculated, in a supercell of 80 atoms whose images lie 11.2 Å apart. There, at one mean-value k-point, away from Γ, VASP relaxed 19 defect structures with PBEsol, and then, with r²SCAN, the best at each charge that the defect held. A relaxation stops, often at its first step in the second functional, once it is predicted to gain under 4 meV more in the first or 8 meV in the second, and that gain is counted. One that runs out of steps may have up to 50 meV left. The size correction (after Kumagai and Oba) uses a static permittivity of 24 to 37 by axis. Of three sites it is on the one that is lowest at a charge of 0, by 0.01 and 0.04 eV in PBEsol. Its other charges were started only there, and on another site its levels may differ.", "VASP then ran HSE06 on three of the defect's structures and on the perfect cell, with the atoms held. Those are the states that were stable in r²SCAN or might become so, and the hybrid hasn't tested any other charge. The valence-band top is the perfect cell's highest level, moved by r²SCAN's step from its k-point to the true top, and the gap of 6.1 eV is HSE06's by our DFT code. These values leave out spin–orbit coupling, which narrows the ground state's gap by 0.08 eV.", "Its levels in HSE06 aren't settled, since the study in r²SCAN, with self-interaction taken out, traps a hole on it, and the hybrid binds it less than that study does, and by under 0.6 eV if at all, on a structure from that study.", "Counting from the valence-band top, the study from r²SCAN's energies, in the same gap, has (+1/0) at 0.71 eV. That study's energy at a charge of +1 isn't plain r²SCAN's, whose self-interaction tends to spread a carrier. The trapped hole's energy is taken from its orbital, as calculated in the same structure without that carrier. Not all of that study's levels are settled.", "These further numbers aren't settled. By HSE06's own states, at +2, +1 and 0, (+2/+1) lies 0.28 eV above the valence-band top, and (+1/0) lies 0.38 eV above the valence-band top."], "on_the_method": {"known_error": "This sort of defect wasn't checked systematically, but donors' levels deeper than 0.1 eV were 0.3 eV from measured ones on average, and anion vacancies' 0.5 eV."}}, "run_times": {"this_property": ["Our DFT code, r²SCAN single point (20 atoms, 36 k-points): 23 s on 4 vCPUs (Intel Xeon).", "Our DFT code, HSE06 single point with band energies (20 atoms, 24 k-points, bands at 1 k-point): 90 s on 16 vCPUs (Intel Xeon).", "Our DFT code, r²SCAN single point with band energies (20 atoms, 84 k-points, bands at 4 k-points): 39 s on 4 vCPUs (Intel Xeon).", "Our DFT code, r²SCAN DFPT Γ-point phonons, permittivity and Born charges with their ground state (20 atoms, 36 k-points, further k-points of its own for the field's response): 93 s on 16 vCPUs (AMD EPYC).", "pydefect, finite-size charge corrections, 23 runs: 1 to 3 s each on 4 vCPUs, summing to 46 s.", "Its runs, timed or not, include those on the perfect crystal, and the semilocal search for the defect's structures."]}}